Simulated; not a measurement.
{"formula": "K3TlPu2Se6", "space_group": "C2/m", "property": "effective masses", "method": {"name": "r²SCAN+rVV10 without spin–orbit coupling or phonons, as the bare bands' conductivity masses, averaged over each edge's carriers at 300 K", "program": "The DFT code and BoltzTraP2 26.3.1", "known_error": "We have no test on magnets or on bands as narrow as its electrons', whose masses depend strongly on the functional, and whose real carriers often hop as small polarons."}, "notes": ["A carrier's mass is the harmonic mean over directions.", "The distance to the next band is the least at one k-point, among the states within 0.1 eV of the edge.", "A density-of-states mass is that of one band with both spins which would hold as many carriers.", "The moments are held in their order, which a real crystal may have lost at 300 K. Another order, even of nearly the same energy, can halve or double a heavy mass.", "Values are capped at 50 mₑ. A heavier mass is only rough, and the interpolation's noise can make it far too light.", "In reality an actinide's 5f bands are much changed by spin–orbit coupling and by correlation, which are left out, so the figures for any edge that is made of them are only a rough guide.", "Coordinates of k are in the reciprocal axes of the conventional cell.", "The remaining notes are on the crystal's structure and ground state.", "A partly filled 5f shell has several states in r²SCAN, and a calculation can end in one that is up to 0.1 eV per atom above the lowest, with another gap and another ranking of the magnetic orders.", "r²SCAN puts the filled 5f levels of plutonium too high and the empty ones too low, so the real gap may be much wider than r²SCAN's.", "r²SCAN+rVV10 can choose the wrong magnetic order, or give one to a crystal that really has none."], "caution": "Some of these results are doubtful; see the notes after them.", "structure": {"cell": {"a": 7.517, "b": 13.072, "c": 7.836, "beta": 108.92}, "sites": [["K", "2a", 0, 0, 0], ["K", "4g", 0, 0.348, 0], ["Tl", "2d", 0, 0.5, 0.5], ["Pu", "4h", 0, 0.1687, 0.5], ["Se", "4i", 0.2007, 0, 0.7051], ["Se", "8j", 0.243, 0.1848, 0.2874]], "relaxed_in": "r²SCAN+rVV10", "starting_structure": "a calculated one from the Alexandria database"}, "values": {"electron_mass_mₑ": 11, "electron_masses_by_direction_mₑ": {"at 3° from a": 5.2, "along b": 16, "at 3° from the normal to the ab plane": "over 50"}, "electron_density_of_states_mass_mₑ": 8.8, "effective_density_of_conduction_states_at_300_K_per_cm3": 6.6e+20, "conduction_bottom_at": "Γ", "distance_to_the_next_conduction_band_of_its_spin_eV": 0.0, "distance_to_the_conduction_bottom_of_the_other_spin_eV": 1.51, "hole_mass_mₑ": 2.7, "hole_masses_by_direction_mₑ": {"at 11° from a": 1.6, "along b": 2.5, "at 11° from the normal to the ab plane": 12}, "hole_density_of_states_mass_mₑ": 3.2, "effective_density_of_valence_states_at_300_K_per_cm3": 1.4e+20, "valence_top_at": "near k = (0, 0.5, 0.5)", "distance_to_the_next_valence_band_of_its_spin_eV": 0.33, "distance_to_the_valence_top_of_the_other_spin_eV": 0.05}, "ground_state": {"method": "r²SCAN+rVV10", "program": "dft", "energy_above_hull_meV_per_atom": 28, "magnetic_order": "ferromagnetic", "kind_of_order_is_decided_in_this_method": false}, "notes_on_the_results": {"notes": ["Electrons, whose edge lies at Γ: 5.15 mₑ at 3° from a, 16.2 along b and 63 at 3° from the normal to the ab plane, with a harmonic mean of 11.0. Their density-of-states mass, that of one band with both spins which would hold as many carriers as all their valleys do, is 8.83 mₑ. At the edge's own wavevector, the next band of its spin lies 0.15 eV higher. Among the states within 0.1 eV of the edge, that vertical distance falls to zero. The other spin's edge lies about 1.51 eV higher.", "HSE06 puts the conduction bottom near k = (0, 0.67, 0), so the electrons' masses may differ from these.", "HSE06 puts the valence top near k = (0, 0.43, 0.5), so the holes' masses may differ from these.", "The gap of these bands, 0.16 eV, is well under HSE06's, 0.57, so their edges may be other states than the real ones, or have other shapes.", "The remaining notes are on the crystal's structure and ground state.", "The ground state's moments on plutonium are the spins alone, without the orbital moments that spin–orbit coupling brings. The real moments on plutonium, and their order, may be quite different, or they may vanish.", "The magnetic order is undecided, since the lowest states are too close to rank with confidence."]}, "run_times": {"this_property": ["r²SCAN+rVV10 single point with band energies, 5 runs (12 atoms, 120 k-points, spin-polarised): from 7.1 min (bands at 294 k-points) to 8.8 min (bands at 320 k-points) on 16 vCPUs (Intel Xeon), summing to 39 min.", "BoltzTraP2, band interpolation and Boltzmann transport (12 atoms, 8 bands, 581 irreducible k-points): 7 s on 4 vCPUs (AMD EPYC).", "Together these used 10 vCPU-hours."]}}